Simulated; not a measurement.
{"formula": "U2RuGa8", "space_group": "P4/mmm", "property": "Bader charges", "method": {"name": "r²SCAN, with Bader's analysis of the density", "program": "our DFT code", "known_error": "In our tests on over 100 crystals, our DFT code's and VASP's mean charges of an element differed by 0.01 e in the median, and by about 0.3 e at most, in perchlorates, where our DFT code's match a calculation with all the electrons."}, "notes": ["Sites are numbered by element in the order of the structure's list, and are given only where an element's atoms differ by 0.05 e or more.", "A Bader charge is not an oxidation state: in a salt it's usually smaller, and in an alloy it also counts how the atoms share the space.", "Our own script averages the atoms' charges, and gives any maximum of the density on a bond between two like atoms of a non-metal or metalloid to those atoms.", "Electrons between the atoms, as in an electride, count as an atom's unless the density has a maximum there.", "The values leave out spin–orbit coupling.", "The remaining notes are on the crystal's structure and ground state.", "A partly filled 5f shell has several states in r²SCAN, and a calculation can end in one that is up to 0.1 eV per atom above the lowest, with another gap and another ranking of the magnetic orders. In our tests, r²SCAN's volumes for metals with moments on uranium ran from 4% too small to 7% too large.", "DFT can miss strong correlation in the 5f bands of uranium, so the real states at the Fermi level may be quite different.", "r²SCAN can give a metal moments that are too large, or that the real one lacks, and can choose the wrong order."], "caution": "The crystal's structure or ground state is in some doubt; see the notes after the results.", "structure": {"cell": {"a": 4.277, "c": 11.159}, "sites": [["U", "2g", 0, 0, 0.3082], ["Ru", "1a", 0, 0, 0], ["Ga", "2e", 0, 0.5, 0.5], ["Ga", "2h", 0.5, 0.5, 0.3065], ["Ga", "4i", 0, 0.5, 0.1204]], "relaxed_in": "r²SCAN", "starting_structure": "a measured one from the Crystallography Open Database"}, "values": {"mean_charges_e": {"U": 1.21, "Ru": -0.94, "Ga": -0.18}, "charges_of_unlike_sites_e": {"Ga1": -0.39, "Ga2": -0.41, "Ga3": 0.04}, "mean_basin_volumes_Å3": {"U": 21.0, "Ru": 19.4, "Ga": 17.9}}, "ground_state": {"method": "r²SCAN", "program": "our DFT code", "energy_above_hull_meV_per_atom": 0, "magnetic_order": "antiferromagnetic"}, "notes_on_the_results": {"notes": ["The remaining notes are on the crystal's structure and ground state.", "The ground state's moments on uranium are the spins alone, without the orbital moments that spin–orbit coupling brings. The real moments on uranium, and their order, may be quite different, and in many such metals they vanish."]}, "run_times": {"this_property": ["Our DFT code, r²SCAN single point with Bader charges (22 atoms, 243 k-points, spin-polarised): 96 s on 16 vCPUs (AMD EPYC)."]}}